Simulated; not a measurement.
{"formula": "C12H15CuN3O5", "space_group": "P-1", "property": "effective masses", "method": {"name": "r²SCAN+rVV10 without spin–orbit coupling or phonons, as the bare bands' conductivity masses, averaged over each edge's carriers at 300 K", "program": "The DFT code and BoltzTraP2 26.3.1"}, "notes": ["A carrier's mass is the harmonic mean over directions.", "The distance to the next band is the least at one k-point, among the states within 0.1 eV of the edge.", "The moments are held in their order, which a real crystal may have lost at 300 K. Another order, even of nearly the same energy, can halve or double a heavy mass.", "Values are capped at 50 mₑ. A heavier mass is only rough, and the interpolation's noise can make it far too light.", "Coordinates of k are in the reciprocal axes of the conventional cell.", "The remaining notes are on the crystal's structure and ground state.", "r²SCAN binds monovalent Cu in oxides too weakly against divalent Cu and the metal, by about 0.1 eV for each Cu atom in our test against measurement. So it makes Cu₂O unstable against CuO and Cu, though the real one is stable.", "Without a U, the gap in r²SCAN+rVV10 of a compound with moments on an open d shell can be several times too narrow.", "r²SCAN+rVV10 can choose the wrong magnetic order, or give one to a crystal that really has none."], "caution": "Some of these results are doubtful; see the notes after them.", "values": {"electron_mass_mₑ": 43, "electron_masses_by_direction_mₑ": {"at 18° from [1−10]": 19, "at 11° from [110]": "over 50", "normal to the ab plane": "over 50"}, "electron_density_of_states_mass_mₑ": 11, "effective_density_of_conduction_states_at_300_K_per_cm3": 9.1e+20, "conduction_bottom_at": "zone-boundary point k = (0.5, −0.5, 0)", "distance_to_the_next_conduction_band_of_its_spin_eV": 0.59, "hole_mass_mₑ": "over 50", "hole_masses_by_direction_mₑ": {"along a": "over 50", "at 29° from [011]": "over 50", "along [01−1]": "over 50"}, "hole_density_of_states_mass_mₑ": 19, "effective_density_of_valence_states_at_300_K_per_cm3": 2e+21, "valence_top_at": "zone-boundary point k = (0.5, 0, 0)", "distance_to_the_next_valence_band_of_its_spin_eV": 0.42}, "structure": {"cell": {"a": 7.025, "b": 7.889, "c": 13.331, "alpha": 89.6, "beta": 94.96, "gamma": 97.57}, "sites": [["N", "2i", 0.0313, 0.2085, 0.0692], ["N", "2i", 0.1679, 0.8045, 0.3198], ["N", "2i", 0.2685, 0.5474, 0.9456], ["H", "2i", 0.034, 0.0704, 0.6197], ["H", "2i", 0.0537, 0.364, 0.4868], ["H", "2i", 0.1027, 0.5356, 0.1223], ["H", "2i", 0.0237, 0.767, 0.6882], ["H", "2i", 0.156, 0.615, 0.9309], ["H", "2i", 0.2486, 0.4897, 0.5597], ["H", "2i", 0.2125, 0.8227, 0.7858], ["H", "2i", 0.2432, 0.4844, 0.4276], ["H", "2i", 0.2036, 0.633, 0.7139], ["H", "2i", 0.2934, 0.9148, 0.0757], ["H", "2i", 0.3025, 0.1846, 0.7474], ["H", "2i", 0.3525, 0.6691, 0.251], ["H", "2i", 0.3783, 0.5947, 0.998], ["H", "2i", 0.3847, 0.0526, 0.1788], ["H", "2i", 0.4423, 0.1098, 0.0542], ["Cu", "2i", 0.3829, 0.9298, 0.4306], ["C", "2i", 0.0116, 0.1567, 0.6793], ["C", "2i", 0.0644, 0.6225, 0.1775], ["C", "2i", 0.1217, 0.3343, 0.8226], ["C", "2i", 0.1598, 0.2211, 0.7496], ["C", "2i", 0.1635, 0.1361, 0.083], ["C", "2i", 0.2047, 0.6961, 0.2495], ["C", "2i", 0.2079, 0.4084, 0.4939], ["C", "2i", 0.1762, 0.7663, 0.7114], ["C", "2i", 0.2838, 0.4027, 0.8977], ["C", "2i", 0.3165, 0.2568, 0.4977], ["C", "2i", 0.3307, 0.048, 0.0993], ["C", "2i", 0.2973, 0.8582, 0.6351], ["O", "2i", 0.2568, 0.1374, 0.4353], ["O", "2i", 0.2403, 0.8314, 0.5435], ["O", "2i", 0.4258, 0.3241, 0.9122], ["O", "2i", 0.4597, 0.2584, 0.5623], ["O", "2i", 0.4483, 0.9544, 0.6675]], "relaxed_in": "r²SCAN+rVV10", "starting_structure": "a measured one from the Crystallography Open Database"}, "ground_state": {"method": "r²SCAN+rVV10", "program": "dft", "energy_above_hull_meV_per_atom": 187, "magnetic_order": "antiferromagnetic"}, "notes_on_the_results": {"notes": ["Electrons, whose edge lies at the zone-boundary point k = (0.5, −0.5, 0): 19.3 mₑ at 18° from [1−10], 54 at 11° from [110] and 74000 normal to the ab plane, with a harmonic mean of 42.7. Their density-of-states mass, with all bands and valleys, is 10.9 mₑ. At the edge's own wavevector, the next band of its spin lies 0.67 eV higher. Among the states within 0.1 eV of the edge, that vertical distance falls to about 0.59 eV.", "The valence band comes within 0.02 eV of its top at the zone-boundary point k = (0.5, −0.5, 0) too.", "Holes, whose edge lies at the zone-boundary point k = (0.5, 0, 0): 170 mₑ along a, 5800 at 29° from [011] and 16000 along [01−1], with a harmonic mean of 480. Their band comes within 0.02 eV of that edge at the zone-boundary point k = (0.5, −0.5, 0), where the gap counts as direct. Their density-of-states mass, with all bands and valleys, is 18.8 mₑ. At the edge's own wavevector, the next band of its spin lies 0.47 eV lower. Among the states within 0.1 eV of the edge, that vertical distance falls to about 0.42 eV.", "HSE06 puts the conduction bottom at zone-boundary point k = (0.5, 0, 0), so the electrons' masses may differ from these.", "The gap of these bands, 1.45 eV, is well under HSE06's, 4.05, but HSE06 can overstate the gaps of such compounds, so either may be the nearer.", "The remaining notes are on the crystal's structure and ground state.", "Its volume ends 6% smaller than in the measured structure from which it began. The calculation leaves out thermal and zero-point expansion."], "on_the_method": {"known_error": "We have no test on magnets or on crystals of molecules or on bands as narrow as its electrons' and holes', whose masses depend strongly on the functional, and whose real carriers often hop as small polarons."}}, "run_times": {"this_property": ["r²SCAN+rVV10 single point with band energies, 4 runs (72 atoms, 60 k-points, spin-polarised): from 1.9 min (bands at 40 k-points) to 13 min (bands at 320 k-points) on 16 vCPUs, summing to 25 min.", "BoltzTraP2, band interpolation and Boltzmann transport (72 atoms, 6 bands, 42 irreducible k-points): 2 s on 4 vCPUs (AMD EPYC).", "Together these used 6.8 vCPU-hours."]}}